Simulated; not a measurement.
{"formula": "La3Tl5", "space_group": "Cmcm", "property": "plasma frequency and Fermi velocity", "method": {"name": "r²SCAN", "program": "The DFT code and BoltzTraP2 26.3.1", "known_error": "In our tests on 28 metals, its plasma frequencies missed the measured ones by 13% in the median and were mostly too high, most of all in the magnets Fe and FeSn, at 1.7 and 2.6 times the measured."}, "notes": ["BoltzTraP2 interpolated the bands from 1353 irreducible k-points. The sums over the Fermi surface are at 300 K, without spin–orbit coupling. The plasma frequency is Drude's, unscreened. All electrons are taken to have one mean free path λ, which isn't calculated. Correlations that make electrons heavier are left out."], "values": {"plasma_frequency_eV": 2.27, "rms_fermi_velocity_1e5_m_per_s": 3.22, "resistivity_times_mean_free_path_1e-16_ohm_m2": 33.0, "lowest_plasma_frequency_eV": 2.2, "highest_plasma_frequency_eV": 2.36, "resistivity_times_mean_free_path_along_best_axis_1e-16_ohm_m2": 30.7, "resistivity_times_mean_free_path_along_worst_axis_1e-16_ohm_m2": 36.5}, "structure": {"cell": {"a": 10.523, "b": 8.514, "c": 10.778}, "sites": [["La", "4c", 0, 0.1308, 0.25], ["La", "8e", 0.2965, 0, 0], ["Tl", "4c", 0, 0.512, 0.25], ["Tl", "8f", 0, 0.1942, 0.5476], ["Tl", "8g", 0.2132, 0.79, 0.25]], "relaxed_in": "r²SCAN", "starting_structure": "a calculated one from the Materials Project"}, "ground_state": {"method": "r²SCAN", "program": "dft", "energy_above_hull_meV_per_atom": 0, "magnetic_order": "none"}, "notes_on_the_results": {"notes": ["The plasma frequency is 2.36 eV along a, 2.25 along c and 2.20 along b, with a root mean square of 2.27. On their own k-mesh, these sums have 0.58 states per eV and atom at the Fermi level.", "The resistivity times λ is 30.7 × 10⁻¹⁶ Ω m² along a, 32.3 along c and 36.5 along b, with a harmonic mean of 33.0."]}, "run_times": {"this_property": ["r²SCAN single point with band energies, 9 runs (16 atoms, 96 k-points): from 15 s (bands at 32 k-points) to 2.8 min (bands at 1,353 k-points) on 16 vCPUs (AMD EPYC), summing to 8.7 min.", "BoltzTraP2, band interpolation and Boltzmann transport, 5 runs (16 atoms): from 3 s (8 bands, 32 irreducible k-points) to 9 s (9 bands, 1,353 irreducible k-points) on 4 vCPUs (AMD EPYC), summing to 26 s.", "Together these used 2.4 vCPU-hours."]}}